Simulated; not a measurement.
{"formula": "Y4Al2O9", "space_group": "P2_1/c", "property": "point defect", "of": {"defect": "Al on Y's site", "site": ["Y", "4e", 0.0232, 0.0956, 0.3064]}, "method": {"name": "HSE06 supercell at one k-point, with the atoms held where r²SCAN left them after a search in PBEsol, and corrected for its size", "program": "VASP 6.6.1, with our DFT code for the band gap and the permittivities, and pydefect 0.10.1 for the correction", "known_error": "This sort of defect wasn't checked systematically, but donors' levels deeper than 0.1 eV were 0.3 eV from measured ones on average, and anion vacancies' 0.5 eV."}, "notes": ["An electron that might trap itself beside it wasn't sought. This Al has its usual valence at a charge of 0, so at −2 the last electrons may be trapped on the host's atoms beside it. Only the nearest neighbours are listed, so longer bonds may be left out.", "The remaining notes are on the crystal's structure and ground state.", "The gap in r²SCAN is typically 20 to 30% too narrow, by our tests."], "caution": "Some of these results are doubtful; see the notes after them.", "values": {"host_band_gap_eV": 6.04, "stable_charges": null, "transition_levels": [{"charges": "+1/0", "above_valence_band_eV": null, "below_conduction_band_eV": null}, {"charges": "0/-2", "above_valence_band_eV": 5.71, "below_conduction_band_eV": 0.33}]}, "structure": {"cell": {"a": 7.373, "b": 10.47, "c": 11.136, "beta": 108.53}, "sites": [["Y", "4e", 0.0232, 0.0956, 0.3064], ["Y", "4e", 0.1624, 0.621, 0.5845], ["Y", "4e", 0.3394, 0.1272, 0.9382], ["Y", "4e", 0.476, 0.6098, 0.2146], ["Al", "4e", 0.217, 0.1798, 0.6277], ["Al", "4e", 0.3459, 0.6777, 0.886], ["O", "4e", 0.0738, 0.2349, 0.4807], ["O", "4e", 0.0777, 0.506, 0.3932], ["O", "4e", 0.2115, 0.0171, 0.653], ["O", "4e", 0.2107, 0.7366, 0.2526], ["O", "4e", 0.2309, 0.2387, 0.2687], ["O", "4e", 0.304, 0.5185, 0.8389], ["O", "4e", 0.3628, 0.731, 0.0378], ["O", "4e", 0.4334, 0.2391, 0.6163], ["O", "4e", 0.436, 0.5074, 0.608]], "relaxed_in": "r²SCAN", "starting_structure": "a measured one from the Crystallography Open Database"}, "ground_state": {"method": "r²SCAN", "program": "our DFT code", "energy_above_hull_meV_per_atom": 20, "magnetic_order": "none"}, "notes_on_the_results": {"notes": ["Charges from +2 to −2 were calculated, in a supercell of 120 atoms whose images lie 11.2 Å apart. There, at one mean-value k-point, away from Γ, VASP relaxed 19 defect structures with PBEsol, and then, with r²SCAN, the best at each charge that the defect held. A relaxation stops, often at its first step in the second functional, once it is predicted to gain under 4 meV more in the first or 8 meV in the second, and that gain is counted. One that runs out of steps may have up to 50 meV left. The size correction (after Kumagai and Oba) uses a static permittivity of 11.9 to 15.7 by axis. Of three sites it is on the one that is lowest at a charge of 0, by 0.06 and 0.28 eV in PBEsol. Its other charges were started only there, and on another site its levels may differ. Of the four sites that Y has, only three were calculated.", "VASP then ran HSE06 on four of the defect's structures and on the perfect cell, with the atoms held. Those are the states that were stable in r²SCAN or might become so, and the hybrid hasn't tested any other charge. The valence-band top is the perfect cell's highest level, moved by r²SCAN's step from its k-point to the true top, and the gap of 6.0 eV is HSE06's by our DFT code.", "The study in r²SCAN has these doubts. At a charge of +1, but for the move of the valence-band top to HSE06's, holes are bound hardly more deeply than in the perfect crystal, if at all, and may lie on the host. So that charge isn't counted. Whether a charge more positive than 0 is stable isn't known, since that turns on an energy that this method can't give. The hybrid ran only on its structures, so a level beside a charge of +1 isn't settled here either.", "As the Fermi level rises through the gap, the defect's charge seems to go from +1 to 0, then −2. (+1/0) isn't settled, and came out 0.83 eV above the valence-band top and 5.21 eV below the conduction-band bottom. (0/−2) lies 5.71 eV above the valence-band top and 0.33 eV below the conduction-band bottom. It takes more than one electron at once (negative U), and there the charge −1 lies 0.23 eV higher.", "Counting from the valence-band top, the study from r²SCAN's energies, in the same gap, has (+1/0) at 0.96 eV; (0/−2) at 5.71 eV. Not all of that study's levels are settled.", "At a charge of 0, it has 5 O at 1.84 to 2.29 Å, where Y had 6 O at 2.21 to 2.36 Å (of which 1 O is now 2.92 Å away), and lies 0.5 Å off the site. At a charge of +1, with one unpaired electron and 73% of the atoms' spin on one O, it has 5 O at 1.85 to 2.06 Å, where Y had 6 O at 2.21 to 2.36 Å (of which 1 O is now 2.88 Å away), and lies 0.5 Å off the site. At a charge of −2, it has 5 O at 1.84 to 2.09 Å, where Y had 6 O at 2.21 to 2.36 Å (of which 1 O is now 2.67 Å away), and lies 0.4 Å off the site.", "In the study in r²SCAN, the last electron at a charge of −2 is bound hardly more deeply, if at all, than one that traps itself in the perfect crystal, which gains perhaps 0.40 eV with its self-interaction avoided. So it may belong or pass to the host, and that charge may not be stable. HSE06 often makes so wide a gap too narrow, by a few tenths of an eV or, in the widest, by over 2 eV, so levels may lie further from one edge or both than is given, and one just inside the true gap may be missed."]}, "run_times": {"this_property": ["Our DFT code, r²SCAN single point (60 atoms, 12 k-points): 19 s on 4 vCPUs (AMD EPYC 9R45).", "Our DFT code, HSE06 single point with band energies (60 atoms, 6 k-points, bands at 1 k-point): 3.1 min on 32 vCPUs (AMD EPYC).", "Our DFT code, r²SCAN single point with band energies (60 atoms, 24 k-points, bands at 4 k-points): 19 s on 16 vCPUs (AMD EPYC).", "Our DFT code, r²SCAN DFPT Γ-point phonons, permittivity and Born charges with their ground state (60 atoms, 12 k-points, further k-points of its own for the field's response): 4.7 min on 16 vCPUs (AMD EPYC).", "pydefect, finite-size charge corrections, 21 runs: 2 to 3 s each on 4 vCPUs (Intel Xeon), summing to 45 s.", "Its runs, timed or not, include those on the perfect crystal, and the semilocal search for the defect's structures."]}}